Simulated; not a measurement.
{"step": "Al(CH3)F2* → AlF2* + CH3*", "face": "Pt(111)", "about": "Part of a network of reactions for the thermal atomic layer deposition of Pt on itself. The slab was cut from the crystal at rev-vdW-DF2's lattice (a = 3.954 Å), and is 6.8 Å thick, with its lowest 50% of atoms held. In rev-vdW-DF2's tests of this slab with Cl, CO and an adatom, a finer k-mesh than the energies' moved an energy of adsorption by up to 0.02 eV (1.5%), a wider cell (where the site was the same) by 0.03 eV (1.7%), and more held layers by 0.04 eV (2.7%), where the percentages are of those energies' mean size.", "method": "Plane-wave PAW DFT in our DFT code. rev-vdW-DF2 made the structures and vibrations, from starts that learned potentials proposed, and r²SCAN+rVV10, optB88-vdW and RPBE are single points on those structures. optB88-vdW is close kin to rev-vdW-DF2, so their agreement shows little, and RPBE has no dispersion, so it binds large fragments too weakly. A star marks what is adsorbed. Each fragment is alone in its cell on a clean face, where a film that grows is crowded and rough. Energies are electronic, with no zero-point energy unless they say so. The slab is Pt76, with its lowest 38 atoms held, in a cell of 1.29 nm² by 22.5 Å, with a dipole correction. Its k-mesh is 2×2 shifted for structures and 3×3 shifted for energies, which are extrapolated from a Gaussian smearing of 0.2 eV. Each energy had a search for lower electronic states. rev-vdW-DF2's also tested for a magnet, and the other methods have spin only where it found one. Wavenumbers are with the slab held still, so by the reduced mass the stretch of a bond to one of its atoms is too low, by up to about half where that atom is much the lighter. Reactants and products are each at their lowest found, and apart, from runs that aren't among those timed here. Free molecules and solids were relaxed in rev-vdW-DF2 too, in cells and meshes of their own, and each method has one cutoff for them and the slab. Atoms count as bonded within 1.22 times the sum of their covalent radii plus 0.1 Å, and hollows of different stacking aren't told apart.", "search": "The learned potential PET-MAD began 18 scans and 40 guesses with the bonds half made, and refined the lowest, which it also tried at 24 other places. Another learned potential climbed from 32 copies of the lowest tops. DFT tried 2 of the lowest paths, and a lower one may exist. Moves between sites and conformers are taken to be faster than the step. One calculator jumped between all these structures, which is the likely cause of any warning on its trajectory's energy.", "known_errors": ["Against 15 barriers of small molecules on Ru, Rh, Ir and NiAl, derived from measurements (three are those of functionals that match molecular beams, one of them RPBE), the mean absolute error was 0.41 eV (46% of the mean size) in rev-vdW-DF2, 0.50 (55%) in r²SCAN+rVV10, 0.35 (39%) in optB88-vdW and 0.16 (18%) in RPBE. On average rev-vdW-DF2 put the 7 from the gas 0.56 eV (77%) too low, the 5 splittings on the surface 0.29 eV (31%) too low and the 3 recombinations 0.28 eV (22%) too high. In rev-vdW-DF2, 29 differences between them of over 0.2 eV (0.87 on average) were 58% off, and 86% had the right sign. So rev-vdW-DF2 missed our pass mark (0.2 eV and 25%, with differences under 50% off and 85% right in sign). RPBE met it. Trends between faces are barely tested. No measured case had a halogen, a precursor or a large ligand, or was on Mo or a silicide.", "In all 26 whole reactions that were checked against tabulated enthalpies (of metal halides, carbonyls and RuO₄), all four methods put the way from the gaseous precursor to the film too far uphill, by a mean 1.6 to 1.9 eV a molecule (47% to 57% of the mean size). Their spread doesn't show this error, and how it's shared among the steps is unknown.", "A random 162 steps were searched again on PET-MAD alone, about three times as hard and from another seed. In rev-vdW-DF2 its top was over 0.1 eV lower (about 14% of a typical barrier) in 24, and that much higher in 11. Only 10 of the lower ones were converged saddles that lead to the products, and those were at most 0.5 eV lower.", "As a test of the program alone, VASP made r²SCAN+rVV10 single points on the same structures for 1099 steps of smaller fragments without spin. Its barriers differed from our DFT code's by a mean 0.004 eV (0.6% of their mean size), and by at most 0.03."], "outcome": "The top is a saddle that was converged on DFT's forces, with a negative curvature along its mode. DFT relaxations from its two sides gave the structures before and after it. Those could stop at 0.05 eV/Å, so either may be a shelf and no true minimum. The Al–C distance is already 2.56 Å in the minimum before this saddle, as such a bond is stretched in the reactant too.", "top_above_the_reactants_eV": {"rev-vdW-DF2": 0.06, "r²SCAN+rVV10": 0.1, "optB88-vdW": 0.06, "RPBE": 0.04, "range": "0.06 eV, of values near zero (0.04 eV without RPBE)"}, "top_above_the_free_molecule_eV": {"rev-vdW-DF2": -1.69, "r²SCAN+rVV10": -2.1, "optB88-vdW": -1.72, "RPBE": -0.81, "range": "1.29 eV, 82% of their mean size (0.41 eV without RPBE)", "signs": "agree"}, "reaction_energy_eV": {"rev-vdW-DF2": -0.34, "r²SCAN+rVV10": -0.32, "optB88-vdW": -0.36, "RPBE": -0.4, "range": "0.08 eV, 23% of their mean size (0.04 eV without RPBE)", "signs": "agree"}, "rates": {"about": "By transition-state theory, at kT/h over the highest in free energy of the top and the two sides, with no tunnelling, diffusion or count of equivalent paths. Where two fragments meet, a constant is per site, and is to be multiplied by both coverages. The adsorbate's atoms vibrate harmonically on a rigid slab, with imaginary modes and those under 50 cm⁻¹ raised to that, which understates the entropy of what is loosely bound.", "°C": [200, 300, 400], "forward": {"rev-vdW-DF2_zero_point_change_to_the_top_eV": -0.01, "rev-vdW-DF2_prefactor_over_the_top_at_300_°C_per_s": "4.1e+12", "log10_rate_constant_per_s": {"rev-vdW-DF2": [12.0, 12.1, 12.2], "r²SCAN+rVV10": [11.6, 11.8, 11.9], "optB88-vdW": [12.0, 12.1, 12.2], "RPBE": [12.3, 12.4, 12.4], "range": [0.7, 0.6, 0.5], "range_without_RPBE": [0.4, 0.3, 0.3]}}, "backward": {"rev-vdW-DF2_zero_point_change_to_the_top_eV": 0.0, "rev-vdW-DF2_prefactor_over_the_top_at_300_°C_per_s": "9.5e+11", "log10_rate_constant_per_s": {"rev-vdW-DF2": [7.7, 8.4, 9.0], "r²SCAN+rVV10": [7.6, 8.3, 8.9], "optB88-vdW": [7.6, 8.3, 8.9], "RPBE": [7.3, 8.1, 8.7], "range": [0.4, 0.3, 0.3], "range_without_RPBE": [0.1, 0.1, 0.1]}}, "from_the_gas": {"about": "Of an ideal gas that is trapped at every collision, and then either leaves or takes this step, on 15 sites a nm².", "collisions_per_site_and_s_at_10_Pa": [9000.0, 8200.0, 7600.0], "log10_chance_per_collision": {"rev-vdW-DF2": [0.0, 0.0, 0.0], "r²SCAN+rVV10": [0.0, 0.0, 0.0], "optB88-vdW": [0.0, 0.0, 0.0], "RPBE": [0.0, 0.0, 0.0], "range": [0.0, 0.0, 0.0], "range_without_RPBE": [0.0, 0.0, 0.0]}}}, "in_rev-vdW-DF2": {"apart": {"Al(CH3)F2*": "Al to 2 Pt; C to 1 Pt", "AlF2*": "Al to 2 Pt", "CH3*": "C to 1 Pt"}, "along_the_path": {"before": {"eV_against_the_top_on_the_structures_mesh": -0.07, "parting_Al1–C2_Å": 2.56, "bonded": "Al to 2 Pt; C to 1 Pt"}, "top": {"eV_against_the_top_on_the_structures_mesh": 0.0, "parting_Al1–C2_Å": 2.84, "bonded": "Al to 3 Pt; C to 1 Pt"}, "after": {"eV_against_the_top_on_the_structures_mesh": -0.43, "parting_Al1–C2_Å": 3.95, "bonded": "Al to 3 Pt; C to 1 Pt"}}, "at_the_top": {"bonds_to_the_slab_Å": {"Al1–Pt(s)": [2.4, 2.83, 3.07], "C2–Pt(s)": [2.09]}, "own_bonds_Å": {"C2–H3": 1.1, "C2–H4": 1.1, "C2–H5": 1.1, "Al1–F6": 1.66, "Al1–F7": 1.67}, "bader_charge_e": 0.64, "bader_charges_e": {"Al1": 2.37, "C2": -0.15, "H3": 0.04, "H4": 0.06, "H5": 0.04, "F6": -0.86, "F7": -0.86}, "work_function_eV": {"clean": 5.95, "with_it": 6.24}, "d_band_centre_of_the_bonded_atoms_when_clean_eV": -2.18, "largest_move_of_a_slab_atom_Å": 0.3, "wavenumbers_cm-1": "53i 28 54 83 109 128 159 171 190 306 479 733 758 776 827 1191 1397 1411 2920 3006 3031", "structure_Å": "Al1 0.00 0.00 2.19; C2 -1.25 2.55 2.34; H3 -0.25 2.56 2.79; H4 -1.92 1.81 2.81; H5 -1.69 3.55 2.46; F6 -1.11 -0.51 3.32; F7 1.41 0.56 2.90; Pt(s) -0.78 -0.68 0.02; Pt(s) -1.11 2.14 0.30; Pt(s) 1.48 1.03 0.01"}}, "notes": ["No barrier was sought between the gas and its adsorbed state."], "doubts": ["Some of these results are doubtful; see the notes after them."], "notes_on_the_results": {"doubts": ["Al(CH3)F2* is 0.76 eV higher in rev-vdW-DF2 in the lowest pose found with no bond past the usual limit."]}, "run_times": ["a search for a fragment's poses with the learned potential PET-MAD (83 atoms): 605 s on 16 vCPUs (Intel Xeon).", "a search for a step's saddles with the learned potential PET-MAD (83 atoms): 551 s on 16 vCPUs (Intel Xeon).", "rev-vdW-DF2 search for a saddle and its ends in our DFT code, with the learned potential PET-MAD choosing the steps, 4 runs (83 atoms): 469 to 856 s each on 16 vCPUs (AMD EPYC, Intel Xeon).", "rev-vdW-DF2 relaxation of a slab in our DFT code (76 atoms): 85 s on 16 vCPUs (Intel Xeon).", "rev-vdW-DF2 single point on a slab in our DFT code, with a search for lower electronic states, 3 runs (76 to 83 atoms): 46 to 539 s each on 16 vCPUs (AMD EPYC, Intel Xeon).", "r²SCAN+rVV10 single point on a slab in our DFT code, with a search for lower electronic states, 2 runs (76 to 83 atoms): 208 to 253 s each on 16 vCPUs (AMD EPYC).", "optB88-vdW single point on a slab in our DFT code, with a search for lower electronic states, 2 runs (76 to 83 atoms): 71 to 104 s each on 16 vCPUs (AMD EPYC).", "RPBE single point on a slab in our DFT code, with a search for lower electronic states, 2 runs (76 to 83 atoms): 78 to 149 s each on 16 vCPUs (AMD EPYC, Intel Xeon).", "searches for saddles and their ends with a learned potential, and not DFT (83 atoms): 18 s on one shared H100.", "rev-vdW-DF2 force constants of an adsorbate by finite differences in our DFT code, 2 runs (83 atoms): 480 to 702 s each on 16 vCPUs (AMD EPYC)."]}